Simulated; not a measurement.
{"formula": "HfOsP", "space_group": "P-62m", "property": "optical response and colour of a metal", "method": {"name": "r²SCAN", "program": "dft", "known_error": "In our tests on 21 metals, its reflectance near 633 nm missed the measured one by 4 percentage points in the median, but by 19 to 28 in copper, TiN and AuAl₂, and in an earlier test by 38 in VN."}, "notes": ["The spectrum is that of independent particles, without local fields or spin–orbit coupling. The free electrons' damping isn't calculated, but taken as 0.1 eV. The transitions between bands are smeared by 0.1 eV, and their lifetimes, which would smooth peaks and dips, are left out.", "A reflectance is a flat surface's at normal incidence, and the colour is that of its mirror reflection in daylight. They and ε are means over polarisations. The film is free-standing and has that mean ε, and the sunlight is AM1.5G. The sphere is far smaller than the wavelength, and a value for a range is a mean over photon energy.", "The lowest plasmon is taken as the first energy at which ε₁ rises through zero with an ε₂ under 2, or under 5 if that zero is sharp. The strongest peak of energy loss can lie far higher. Over 8 eV ε₁ often grazes zero, so the plasmon can be many eV wide, and another zero could have counted. Its energy hasn't been tested against measurement.", "The remaining notes are on the crystal's structure and ground state.", "A real form can lie above another if it is made at high pressure or temperature. DFT can also misrank two forms, as r²SCAN puts rutile above anatase, and hcp Co above bcc."], "caution": "The crystal's structure or ground state is in some doubt; see the notes after the results.", "structure": {"cell": {"a": 6.382, "c": 3.835}, "sites": [["Hf", "3f", 0.417, 0, 0], ["Os", "3g", 0.7517, 0, 0.5], ["P", "1a", 0, 0, 0], ["P", "2d", "1/3", "2/3", 0.5]], "relaxed_in": "r²SCAN", "starting_structure": "a calculated one from the Materials Project"}, "values": {"unscreened_plasma_energy_of_free_electrons_eV": 3.24, "least_unscreened_plasma_energy_over_polarisations_eV": 2.28, "polarisation_of_plasmon_and_onset": "along c", "lowest_plasmon_eV": 22.86, "interband_onset_eV": null, "reflectance_percent": {"450 nm": 50, "550 nm": 49, "633 nm": 46, "650 nm": 47}, "permittivity_at_633_nm": {"ε1": 11, "ε2": 16}, "interband_ε2": {"0.5 eV": 27, "0.75 eV": 30, "1 eV": 29, "1.25 eV": 24, "1.5 eV": 19, "2 eV": 16, "3 eV": 20, "5 eV": 13}, "colour_CIELAB": {"L*": 75, "a*": -1, "b*": -2, "C*": 2}, "sunlight_absorbed_by_an_opaque_piece_percent": 49, "daylight_through_a_10_nm_film_percent": 24, "width_of_hyperbolic_range_eV": 0.0, "absorption_of_a_small_sphere_in_water_um2_per_um3": {"400 to 700 nm": 9.4, "700 to 1350 nm": 5.2}, "mean_interband_ε2_from_800_to_2500_nm": 26}, "ground_state": {"method": "r²SCAN", "program": "dft", "energy_above_hull_meV_per_atom": 15, "magnetic_order": "none"}, "notes_on_the_results": {"notes": ["The free electrons' plasma energy is 3.24 eV (2.3 across c and 4.6 along c). The plasmon is given for light polarised along c, where the crystal conducts best. That polarisation's ε₁ first rises through zero at 1.01 eV, but with an ε₂ of 24 that is too damped to count as a plasmon. The lowest zero that is sharp, or has little loss, is the plasmon at 22.86 eV.", "Up to 8 eV, the mean ε₂ of the transitions between bands has a local peak of 23 at 2.9 eV. For light polarised along c, the ε₂ of the transitions between bands is already over 1 at 0.3 eV, the lowest energy that is looked at, so no onset is given. A clear window, in which it stays under 1 just above the plasmon, is looked for only where the plasmon lies under 5 eV.", "At 633 nm, depending on the polarisation, it reflects 43% across c and 53% along c, a contrast of 9 points by the unrounded values.", "The absorption of a small sphere of it in water has no strong, clear peak between 0.5 and 5 eV, but rises to 38 μm² per μm³ by 5 eV. The sphere's plasmon needs ε₁ near −3.5 and a small ε₂.", "From 4.96 eV to 5.99 eV, ε₁ is negative for one polarisation and positive for another, and that is the widest of several such stretches. But to count as hyperbolic it has to be larger in size than ε₂ in both, and no such range is 0.05 eV wide. Within that stretch it comes nearest at 5.16 eV, where ε is −1.5 + 12i across c and 3.2 + 11i along c.", "The remaining notes are on the crystal's structure and ground state.", "The crystal lies 15 meV per atom above another structure of this formula, one built by analogy with a form of ZrOsP, in space group Pnma."]}, "run_times": {"this_property": ["r²SCAN single point with independent-particle optics (9 atoms, 539 k-points, 72 empty bands): 63 min on 4 vCPUs (AMD EPYC)."]}}